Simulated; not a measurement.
{"formula": "SrPt3O6", "space_group": "Cmmm", "property": "band gap", "method": {"name": "HSE06, without phonons or spin–orbit coupling, but for the values that name the coupling", "program": "dft", "known_error": "We have no test on such crystals, and in our tests on nine compounds of Pd, Pt or Ir without moments, none an oxide, fluoride or chloride, HSE06 missed the measured gap by 0.3 eV on average, either way."}, "notes": ["The change that spin–orbit coupling makes to the gap is from HSE06 made self-consistent with it.", "Coordinates of k are in the reciprocal axes of the conventional cell."], "structure": {"cell": {"a": 7.333, "b": 10.387, "c": 3.245}, "sites": [["Sr", "2a", 0, 0, 0], ["Pt", "2b", 0.5, 0, 0], ["Pt", "4f", 0.25, 0.25, 0.5], ["O", "4j", 0, 0.1721, 0.5], ["O", "8p", 0.2008, 0.3679, 0]], "relaxed_in": "r²SCAN", "starting_structure": "a calculated one, made by putting other elements into a structure from the Materials Project or the Crystallography Open Database and relaxing it with the learned potential PET-OMat"}, "values": {"band_gap_eV": 0.95, "gap_type": "direct", "valence_top_at": "zone-boundary point k = (0, 1, 0.5)", "conduction_bottom_at": "zone-boundary point k = (0, 1, 0.5)", "least_direct_gap_eV": 0.95, "band_gap_with_spin_orbit_eV": 0.88, "gap_type_with_spin_orbit": "indirect, but nearly direct", "least_direct_gap_with_spin_orbit_eV": 0.91}, "ground_state": {"method": "r²SCAN", "program": "dft", "energy_above_hull_meV_per_atom": 27, "band_gap_eV": 0.12, "band_gap_with_spin_orbit_eV": 0.12, "magnetic_order": "none"}, "notes_on_the_results": {"notes": ["The coupling changes the ground state's gap by at most a third, and on average narrows its direct gaps by under a third of the least one, so the bands are taken not to be inverted by it."]}, "run_times": {"this_property": ["HSE06 single point with band energies, 2 runs (10 atoms, 150 k-points, bands at 4 k-points): 17 to 20 s each on 16 vCPUs.", "HSE06 single point (10 atoms, 150 k-points): 14 s on 16 vCPUs (AMD EPYC).", "HSE06+SOC single point with band energies, 2 runs (10 atoms, 150 k-points): 67 s (bands at 1 k-point) and 2.5 min (bands at 4 k-points) on 16 vCPUs (AMD EPYC).", "Together these used 71 vCPU-minutes."]}}